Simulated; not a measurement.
{"formula": "SrV(PO4)2", "space_group": "C2/m", "property": "surface energy and band edges", "of": {"face": "(1 1 -1)", "termination": "half a plane of O, with half a plane of Sr at 0.10 Å, half a plane of O at 0.21 Å and PO at 1.40 Å beneath it as cut"}, "method": {"name": "r²SCAN+U (U = 1 eV on V) on a slab", "program": "dft"}, "notes": ["The cut isn't flat, but goes round some atoms.", "The cut breaks 10.0 Sr–O (2.59 to 3.08 Å), 2.5 P–O (1.55 Å) and 2.5 V–O (1.97 Å) bonds per nm², for the two new faces together.", "The slab is bare and stoichiometric. A learned potential (PET-OMat) chose its cut and starting positions, from which r²SCAN+U relaxed it, with its middle held.", "The remaining notes are on the crystal's structure and ground state.", "r²SCAN+U can choose the wrong magnetic order, or give one to a crystal that really has none.", "A U can give moments to a compound with one d electron that really has none, as it does the metal SrVO₃, and VO₂, whose ions really pair."], "caution": "Some of these results are doubtful; see the notes after them.", "values": {"surface_energy_J_per_m2": null, "ionisation_energy_eV": null, "electron_affinity_eV": null}, "structure": {"cell": {"a": 7.96, "b": 5.2, "c": 7.368, "beta": 94.61}, "sites": [["Sr", "2a", 0, 0, 0], ["V", "2c", 0, 0, 0.5], ["P", "4i", 0.3688, 0, 0.7158], ["O", "4i", 0.2277, 0, 0.5579], ["O", "4i", 0.3055, 0, 0.903], ["O", "8j", 0.0242, 0.2558, 0.3071]], "relaxed_in": "r²SCAN+U (U = 1 eV on V)", "starting_structure": "a calculated one from the Open Quantum Materials Database", "slab": {"atoms": 96, "thickness_A": 15.3, "surface_cell": {"a": 9.02, "b": 9.51, "gamma": 68.3}}}, "ground_state": {"method": "r²SCAN+U", "program": "dft", "energy_above_hull_meV_per_atom": 0, "magnetic_order": "antiferromagnetic"}, "notes_on_the_results": {"notes": ["More than 3.5 Å below the face, neighbouring atoms move 0.8 Å against each other as the slab relaxes, so it may no longer be a piece of this crystal. So its figures are unreliable, and none is given as a value.", "In the slab, the orbitals that have a U started from the crystal's own filling. The free atoms were slightly shaken. Some or all of the outer V ions ended in another filling than the crystal's. The outer ions' other fillings weren't searched, and one may lie lower."], "on_the_method": {"known_error": "None applies, since it gives no value."}}, "run_times": {"this_property": ["The learned potential PET-OMat, first guess at the structure, which DFT may not use (24 atoms): 10 s on 4 vCPUs (Intel Xeon).", "The learned potential PET-OMat, screening and relaxations of candidate slabs, 5 runs: from 4.6 min (at most 96 atoms, 1 face) to 15 min (at most 96 atoms, 11 faces) on 16 vCPUs (AMD EPYC), summing to 42 min.", "r²SCAN+U relaxation in a fixed cell, 11 runs (spin-polarised): from 35 s (24 atoms, 40 k-points, 7 steps) to 5.0 min (144 atoms, 4 k-points, cell with vacuum, 8 steps) on 16 vCPUs (AMD EPYC), summing to 35 min.", "r²SCAN+U single point, 15 runs (spin-polarised): from 12 s (24 atoms, 40 k-points) to 4.2 min (144 atoms, 9 k-points, cell with vacuum) on 16 vCPUs (AMD EPYC), summing to 24 min.", "r²SCAN+U single point with band energies, 4 runs (spin-polarised): from 12 s (24 atoms, 32 k-points, bands at 1 k-point) to 7.8 min (144 atoms, 9 k-points, bands at 17 k-points, cell with vacuum) on 16 vCPUs (AMD EPYC), summing to 20 min.", "HSE06 single point (24 atoms, 32 k-points, spin-polarised): 45 s on 16 vCPUs (AMD EPYC).", "HSE06 single point, unfinished (96 atoms, 4 k-points, spin-polarised, cell with vacuum): 5.0 h on 32 vCPUs (AMD EPYC).", "HSE06 single point, 2 runs (96 atoms, 4 k-points, spin-polarised, cell with vacuum): 1.9 to 2.7 h each on 32 vCPUs (AMD EPYC).", "Together these used 342 vCPU-hours.", "These runs were for 4 cuts of its faces together."]}}